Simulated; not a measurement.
{"formula": "Ce2CdN2Se2", "space_group": "P4_2/nmc", "property": "refractive index and optical absorption", "method": {"name": "r²SCAN by independent particles, moved to HSE06's gap, without excitons, local fields, phonons or spin–orbit coupling", "program": "dft", "known_error": "In our tests on 54 crystals with direct gaps over 1.2 eV, it missed the refractive index measured below the gap by 3% on average, while Abbe numbers were about a quarter too high, and absorption near the edge was often only half the measured."}, "notes": ["r²SCAN misplaces the f levels of Ce, so the transitions from or to them are unreliable.", "The onsets share the error of HSE06's gap. In our three tests on gaps that end in an empty f level, HSE06 without spin–orbit coupling lay 0 to 1.1 eV above the measured optical gap."], "caution": "Some of these results are doubtful; see the notes after them.", "structure": {"origin_choice": 2, "cell": {"a": 3.954, "c": 18.704}, "sites": [["Ce", "4d", 0.25, 0.25, 0.0606], ["Cd", "2a", 0.75, 0.25, 0.75], ["N", "4c", 0.75, 0.25, 0.5009], ["Se", "4d", 0.25, 0.25, 0.3453]], "relaxed_in": "r²SCAN", "starting_structure": "a calculated one, made by putting other elements into a structure from the Materials Project or the Crystallography Open Database and relaxing it with the learned potential PET-OMat"}, "values": {"refractive_index_at_long_wavelengths": 3.01, "electronic_permittivity": 9.06, "refractive_index_at_589_nm": 3.77, "refractive_index_at_589_nm_by_polarisation": {"across c": 3.86, "along c": 3.6}, "birefringence_at_long_wavelengths": 0.135, "birefringence_at_589_nm": 0.267, "abbe_number": null, "onset_of_direct_absorption_at_1_per_μm_eV": 1.93, "onset_above_band_gap_eV": 0.02, "onset_of_direct_absorption_at_10_per_μm_eV": 2.28, "direct_absorption_at_589_nm_per_μm": 4.9, "efficiency_of_an_ideal_solar_cell_0.5_μm_thick_by_direct_absorption_percent": 24.0}, "ground_state": {"method": "r²SCAN", "program": "dft", "energy_above_hull_meV_per_atom": 18, "magnetic_order": "none"}, "notes_on_the_results": {"notes": ["Every transition is moved up by 0.77 eV, which makes the least direct gap 1.91 eV, as in HSE06. That is also its band gap.", "The transition across r²SCAN's least direct gap, at Γ, is weak: its Kane energy 2|p|²/m is 0.18 eV, as a mean over polarisations (0.27 across c and 0.00 along c). Several states lie at each end, and the Kane energy is summed over those at one end. The first transition at that point whose mean Kane energy is 1 eV or more lies 0.52 eV higher.", "Some polarisation reaches 1 per μm at 1.92 eV, and at 2.16 eV all of them do, a spread of 0.24 eV. By axis, it is first reached at 1.92 eV across c and 2.16 eV along c.", "Up to 9 eV, the mean ε₂, smoothed by 0.1 eV, has peaks of 11 at 3.0 eV, 8.2 at 5.2 eV and 7.3 at 7.5 eV.", "Light of 589 nm lies above the direct gap, so the index there is the real part of a complex one, which we haven't tested and which can change fast with the wavelength. The mean index rises by 0.3033 from 656 to 486 nm, for an Abbe number of 9.2, which doesn't count, since the crystal absorbs at or near those wavelengths.", "Sunlight (AM1.5G) offers 16.8 mA/cm² above the band gap of 1.91 eV, of which a film 500 nm thick on a mirror, with no reflection at its front, absorbs 16.3. With only the radiative loss of a perfect absorber with that gap, a film's efficiency would be 24.0%.", "Spin–orbit coupling, which is left out, narrows the least direct gap by 0.17 eV, and may move the onsets by as much. The absorption at 589 nm could then be much stronger.", "The remaining notes are on the crystal's structure and ground state.", "At its size, the gap in r²SCAN is typically 20 to 40% too narrow, by our tests, and can be under half the real one."]}, "run_times": {"this_property": ["HSE06 single point with band energies (14 atoms, 50 k-points, bands at 4 k-points): 2.9 min on 16 vCPUs (Intel Xeon 6975P-C).", "r²SCAN single point with independent-particle optics (14 atoms, 50 k-points, 190 bands, k·p interpolation between the k-points): 99 s on 4 vCPUs (Intel Xeon).", "r²SCAN single point with independent-particle optics (14 atoms, 50 k-points, 1 k-point for the optics, 69 empty bands): 38 s on 4 vCPUs (Intel Xeon).", "Together these used 55 vCPU-minutes."]}}